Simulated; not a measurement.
{"formula": "Ba3MgNb2O9", "space_group": "P-3m1", "property": "relaxed structure and ground state", "method": {"name": "BLYP", "program": "dft", "in_general": "The crystal is relaxed with density functional theory in a plane-wave PAW code, using BLYP, a GGA functional, with spin. DFT starts from a learned potential's guess (PET-MAD or PET-OMat) where that lies near the starting structure, and from the starting structure too where the guess goes far. A few collinear magnetic orders are tried wherever a moment survives, and the relaxation keeps the starting symmetry unless such an order lowers it. All this is at 0 K, for perfectly ordered crystals, without zero-point energy, spin–orbit coupling, a Hubbard U or long-range dispersion forces."}, "structure": {"cell": {"a": 5.889, "c": 7.227}, "sites": [["Ba", "1a", 0, 0, 0], ["Ba", "2d", "1/3", "2/3", 0.3318], ["Mg", "1b", 0, 0, 0.5], ["Nb", "2d", "1/3", "2/3", 0.8211], ["O", "3e", 0.5, 0, 0], ["O", "6i", 0.1725, 0.8275, 0.6752]], "relaxed_in": "BLYP", "starting_structure": "a measured one from the Crystallography Open Database", "before_relaxation": {"space_group": "P-3m1", "cell": {"a": 5.775, "c": 7.088}, "sites": [["Ba", "1a", 0, 0, 0], ["Ba", "2d", "1/3", "2/3", 0.3319], ["Mg", "1b", 0, 0, 0.5], ["Nb", "2d", "1/3", "2/3", 0.8208], ["O", "3e", 0.5, 0, 0], ["O", "6i", 0.1706, 0.8294, 0.6743]]}}, "values": {"volume_Å3_per_atom": 14.47, "density_g_per_cm3": 5.86, "formation_energy_eV_per_atom": -3.052, "band_gap_eV": 2.81, "least_direct_gap_eV": 2.97, "magnetic_order": "none"}, "measured": ["Measured at an unlisted temperature: a = 5.775 Å and c = 7.088 Å (Lufaso, Chemistry of Materials, 2004; COD 4000398). The relaxed volume is 6.0% larger. In the measured cell, the relaxed fractional coordinates put every atom within 0.02 Å of its measured place."], "notes_on_the_results": {"notes": ["Relaxed Ba₃MgNb₂O₉: space group P-3m1, 15 atoms in the primitive cell, 14.47 Å³ per atom, 5.86 g/cm³", "Neighbours: Ba1 has 12 O (6 at 2.93 and 6 at 2.94 Å) [BaO₁₂ cuboctahedron]. Ba2 has 12 O (3 at 2.94, 6 at 2.95 and 3 at 2.97 Å) [BaO₁₂ cuboctahedron]. Mg has 6 O at 2.17 Å [MgO₆ octahedron]. Nb has 6 O (3 at 1.95 and 3 at 2.14 Å) [NbO₆ octahedron, angles 87 to 94°]. O1 has 2 Nb at 2.14 Å (180° apart) and 4 Ba at 2.94 Å. O2 has 1 Nb at 1.95 Å, 1 Mg at 2.17 Å and 4 Ba (1 at 2.93, 2 at 2.95 and 1 at 2.97 Å). The shortest Ba–Nb distance is 3.54 Å and Ba–Mg 3.61 Å.", "Formation energy: −3.052 eV per atom, from bcc Ba (space group Im-3m), hcp Mg (space group P6_3/mmc), bcc Nb (space group Im-3m) and O₂ molecules.", "Magnetism: no moments survive from a start with parallel spins.", "Band gap (BLYP): 2.81 eV, indirect, from A to Γ. The least direct gap is 2.97 eV, at Γ."]}, "run_times": {"this_calculation": ["BLYP single point, 2 runs (15 atoms): 9 s (4×4×4 k-mesh, spin-polarised) and 14 s (240 k-points) on 4 vCPUs (Intel Xeon).", "BLYP relaxation (15 atoms, 4×4×4 k-mesh, 7 steps): 14 s on 4 vCPUs (Intel Xeon).", "BLYP single point with band energies, 3 runs (15 atoms, 4×4×4 k-mesh): from 8 s (bands at 7 k-points) to 11 s (bands at 39 k-points) on 4 vCPUs (Intel Xeon), summing to 27 s.", "Together these used 4.3 vCPU-minutes."]}}